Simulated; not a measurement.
{"formula": "Mn3Sn2Ge", "space_group": "P6/mmm", "property": "electric field gradients and quadrupole couplings", "method": {"name": "r²SCAN", "program": "dft", "known_error": "In our tests on 74 crystals, none a known magnet or with a U, 83 quadrupole couplings lay typically 10% from the measured ones, but small ones can be far off, and in four salts with nearly degenerate d orbitals Fe's Mössbauer splittings were mostly 1.6 to 3 times too large."}, "notes": ["The gradients are for atoms at rest. Vzz is the tensor's principal value of largest size. A coupling is the size of eQVzz/h, for the isotope's tabulated quadrupole moment Q (Stone, IAEA, INDC(NDS)-0833, 2021).", "Spin–orbit coupling is left out, which can move the gradients at and beside Sn. In our tests it moved some heavy elements' by next to nothing, and Bi's in Bi₂Se₃ by over half.", "The gradients are those of the magnetic state, whose order, uneven filling of the orbitals or slight distortion can give a site a gradient or an asymmetry that the structure's symmetry forbids. Where it makes a site's atoms differ, the largest is given. An NQR line leaves out the hyperfine field of that order, which would split it.", "The remaining notes are on the crystal's structure and ground state.", "r²SCAN puts grey tin, the reference for Sn, about 0.1 eV per atom too far below white tin, the metal (against the real difference in Mehl et al., arXiv:2010.07168). So a metal's formation energy can be about 0.1 eV too high for each Sn atom, as our fit to measured intermetallics also finds, with a wide scatter. That changes its energy above the hull only where elemental Sn is a competing phase.", "r²SCAN can give a metal moments that are too large, or that the real one lacks, and can choose the wrong order."], "caution": "Some of these results are doubtful; see the notes after them.", "values": {"sites": {"Mn": {"Vzz_1e21_V_per_m2": -7.45, "asymmetry": 0.73, "Vzz_axis": "at right angles to c", "isotope": "55Mn", "quadrupole_coupling_size_MHz": 59.4, "highest_NQR_line_MHz": 16.5}, "Sn": {"Vzz_1e21_V_per_m2": -23.1, "asymmetry": 0.0}, "Ge": {"Vzz_1e21_V_per_m2": 25.0, "asymmetry": 0.0, "isotope": "73Ge", "quadrupole_coupling_size_MHz": 119, "highest_NQR_line_MHz": 19.8}}}, "structure": {"cell": {"a": 5.199, "c": 4.619}, "sites": [["Mn", "3f", 0.5, 0, 0], ["Sn", "2d", "1/3", "2/3", 0.5], ["Ge", "1a", 0, 0, 0]], "relaxed_in": "r²SCAN", "starting_structure": "a calculated one from the Open Quantum Materials Database"}, "ground_state": {"method": "r²SCAN", "program": "dft", "energy_above_hull_meV_per_atom": 91, "magnetic_order": "ferromagnetic"}, "notes_on_the_results": {"notes": ["By Löwdin's projections, Mn's d orbitals hold 5.85 electrons, and dxy + dx²−y² − (dxz + dyz)/2 − dz² is −0.22, with z along the axis of Vzz. These counts move charge from anions to cations, so they compare only between sites with like neighbours, and to about 0.03 electron. A positive imbalance makes Vzz more positive, but uneven p orbitals, which aren't counted, often outweigh it.", "At Sn and Ge, a coarser mesh of k-points may change the gradient by up to a quarter, or by 0.04 × 10²¹ V/m² where it is small."]}, "run_times": {"this_property": ["r²SCAN single point with electric field gradients (6 atoms, 4,608 k-points, spin-polarised): 47 s on 16 vCPUs (AMD EPYC).", "r²SCAN single point with electric field gradients (6 atoms, 2,016 k-points, spin-polarised): 83 s on 4 vCPUs (AMD EPYC).", "r²SCAN single point (6 atoms, 1,100 k-points, spin-polarised): 61 s on 4 vCPUs (AMD EPYC).", "Together these used 22 vCPU-minutes."]}}